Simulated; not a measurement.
{"formula": "KLiBeF4", "space_group": "P6_3", "property": "orbital make-up of the electronic states", "method": {"name": "r²SCAN, with Löwdin's projections of the states", "program": "our DFT code", "known_error": "In our tests on 61 crystals, our DFT code and VASP agreed within 0.05 eV on a centre and 1 point on a share nine times in ten, but another choice of orbitals often changes a share by 10 to 60% of itself, and typically moves a centre by 0.1 eV, or by 0.3 for an early metal's d and 0.7 for a metal's p."}, "notes": ["Our DFT code projects the states on free atoms' orbitals, made orthogonal by Löwdin's method, and our own script averages over energy, so counts and shares are approximate.", "A shell's centre is the mean energy of the middle 80% of its filled states, over all its element's atoms, and its marks are the means around their 10% and 90% points. Its count includes its share of the bonds, so a formally empty shell has one too.", "What a shell has below the lowest energy that is counted, as in the 2s bands of N, O and F, is left out, so its count can be short.", "Energies are from the valence-band top, and states are counted down to −12 eV, or −17 for K 3p. A shell may have gaps between its marks, so its centre is a mean and needn't be a level. Weight in a distant band can pull a mark far out, and the centre too.", "The shares of the highest filled and the lowest empty state are means over any states that are degenerate with them. Those within 0.3 eV can differ, since a flatter band nearby can outweigh that state.", "The remaining notes are on the crystal's structure and ground state.", "The gap of a halide in r²SCAN is typically 25 to 35% too narrow, by our tests."], "caution": "Some of these results are doubtful; see the notes after them.", "values": {"filled_shells": {"K 3p": {"electrons_per_atom": 6.0, "centre_eV": -9.22, "lower_mark_eV": -9.3, "upper_mark_eV": -9.1}, "F 2p": {"electrons_per_atom": 5.7, "centre_eV": -1.23, "lower_mark_eV": -2.8, "upper_mark_eV": -0.2}}, "shares_within_0.3_eV_of_the_valence_band_top_percent": {"F 2p": 99, "the rest": 1}, "shares_within_0.3_eV_of_the_conduction_band_bottom_percent": {"F 2p": 1, "the rest": 99}, "shares_of_the_highest_filled_state_percent": {"F 2p": 100}, "shares_of_the_lowest_empty_state_percent": {"the rest": 100}}, "structure": {"cell": {"a": 5.016, "c": 8.602}, "sites": [["K", "2a", 0, 0, 0], ["Li", "2b", "1/3", "2/3", 0.1949], ["Be", "2b", "1/3", "2/3", 0.8028], ["F", "2b", "1/3", "2/3", 0.9832], ["F", "6c", 0.0395, 0.6654, 0.7472]], "relaxed_in": "r²SCAN", "starting_structure": "a calculated one from the Materials Project"}, "ground_state": {"method": "r²SCAN", "program": "our DFT code", "energy_above_hull_meV_per_atom": 0, "magnetic_order": "none"}, "notes_on_the_results": {"notes": ["The highest energy at which K 3p holds most of the states is −9.12 eV, and the next band begins 5.80 eV above that.", "The rest of the states lies in shells that aren't named, such as most elements' outer s, or in no orbital, as between the atoms. At the conduction-band bottom it is so large that the named shells are a poor description. Most metals' empty p shells aren't projected on, so their neighbours' counts and shares take in part of that weight."]}, "run_times": {"this_property": ["Our DFT code, r²SCAN single point with density of states (14 atoms, 108 k-points, 1,183-point k-mesh for the density of states): 11 s on 16 vCPUs (AMD EPYC)."]}}